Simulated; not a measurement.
{"material": "amorphous Fe₈₄B₁₆", "nominal_atomic_percent": {"B": 16.0, "Fe": 84.0}, "how_its_cells_were_made": "The learned potential PET-OMat-S 1.0 cooled 4 melts of about 100 atoms (starting temperature 2500 to 2800 K) at 68 to 76 K/ps, with its pressure corrected to DFT's, to 45% of their starting temperature, and then to 300 K in a few ps. VASP, in r²SCAN at one k-point, with collinear spin from a ferromagnetic start, then relaxed each glass's atoms and volume at 0 K. So fast a quench leaves more disorder than a real glass has, and the composition may really crystallise or unmix.", "cell": "Number 2 of 4. One cell's values scatter about the glass's.", "atoms_in_the_cell": {"B": 16, "Fe": 84}, "structure": {"method": "A learned potential's quench, relaxed in r²SCAN by VASP.", "cubic_cell_side_angstrom": 10.267, "positions_angstrom": {"B": [[2.97, 9.21, 7.08], [7.33, 7.94, 0.22], [1.78, 5.1, 2.68], [3.34, 3.35, 8.07], [8.81, 0.92, 8.32], [0.27, 2.68, 3.55], [6.18, 4.82, 5.93], [7.77, 1.51, 2.15], [5.69, 0.07, 9.16], [4.46, 8.13, 4.16], [9.64, 3.85, 0.88], [10.19, 4.86, 7.45], [4.56, 7.07, 8.81], [0.06, 10.13, 5.76], [1.1, 7.75, 0.56], [8.63, 8.75, 3.42]], "Fe": [[0.51, 2.76, 9.63], [0.95, 8.47, 6.68], [3.94, 9.09, 9.0], [4.51, 7.41, 2.27], [5.79, 1.4, 5.41], [2.78, 7.15, 7.75], [7.99, 4.92, 7.03], [7.63, 3.59, 1.63], [1.48, 9.07, 9.13], [1.73, 1.25, 2.95], [5.52, 6.34, 4.75], [7.08, 7.5, 2.33], [4.64, 0.4, 7.42], [5.84, 5.9, 7.71], [5.25, 3.56, 0.79], [9.78, 0.44, 3.78], [8.27, 5.81, 0.95], [8.59, 1.0, 6.16], [2.89, 3.1, 10.2], [2.93, 7.03, 10.13], [7.37, 4.68, 4.02], [9.77, 4.58, 2.87], [5.26, 9.88, 2.86], [8.39, 2.2, 10.06], [9.39, 8.12, 0.05], [1.98, 3.72, 4.51], [5.58, 9.02, 0.64], [9.6, 6.7, 6.5], [2.74, 7.66, 5.29], [7.29, 7.29, 6.51], [9.83, 7.3, 2.24], [3.42, 2.24, 6.24], [7.4, 0.33, 3.98], [0.49, 1.95, 5.43], [3.38, 5.69, 3.88], [9.17, 2.89, 7.6], [1.39, 3.27, 7.16], [3.82, 1.46, 3.98], [0.44, 6.83, 8.73], [0.58, 8.61, 4.2], [2.59, 1.18, 8.4], [6.77, 9.74, 6.71], [3.04, 9.2, 1.03], [9.78, 1.8, 1.71], [9.15, 8.97, 7.88], [1.31, 3.35, 1.73], [3.57, 3.43, 2.63], [8.02, 6.67, 8.85], [1.91, 4.91, 8.83], [5.59, 5.16, 2.51], [7.65, 9.95, 9.52], [0.57, 9.5, 1.74], [6.5, 8.48, 4.47], [4.0, 1.25, 1.46], [5.78, 6.37, 0.21], [9.77, 4.21, 5.37], [6.26, 8.23, 8.65], [6.86, 4.12, 9.24], [4.87, 3.76, 4.68], [8.58, 6.74, 4.29], [2.05, 7.24, 2.37], [6.35, 1.22, 0.68], [1.81, 0.96, 0.46], [9.97, 0.28, 9.92], [2.85, 9.38, 3.38], [8.75, 8.9, 5.45], [3.71, 4.98, 6.52], [4.8, 2.08, 9.22], [0.48, 0.77, 7.61], [4.82, 7.9, 6.67], [1.46, 5.68, 6.38], [4.36, 9.77, 5.32], [7.31, 3.06, 5.77], [5.41, 3.37, 7.26], [0.82, 6.19, 4.2], [6.88, 1.62, 8.04], [0.75, 5.61, 0.75], [3.35, 5.27, 1.24], [4.33, 4.86, 9.13], [9.35, 4.71, 9.31], [2.09, 0.15, 5.52], [8.51, 2.51, 3.82], [8.18, 9.71, 1.61], [5.95, 2.39, 2.98]]}}, "density": {"method": "The volume that VASP's r²SCAN gave after the learned potential's quench.", "known_error": "Against 31 measured amorphous metals it was 3% high on average, and its root-mean-square error in a change was 9%.", "g_per_cm3": 7.46}}